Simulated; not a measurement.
{"formula": "AgBS2", "space_group": "R3c", "property": "point defect", "of": {"defect": "F on S's site", "site": ["S", "18b", 0.0429, 0.2461, 0.6417]}, "method": {"name": "r²SCAN supercell at one k-point, searched from several starting structures in PBEsol, corrected for its size, and set against HSE06's band edges", "program": "VASP 6.6.1, with our DFT code for the band edges and the permittivity, and pydefect 0.10.1 for the correction"}, "notes": ["Charges from +1 to −1 were calculated, in a supercell of 48 atoms whose images lie 10.2 Å apart. There, at one mean-value k-point, away from Γ, VASP relaxed twelve defect structures with PBEsol, and then, with r²SCAN, the best at each charge that the defect held. A relaxation stops, often at its first step in the second functional, once it is predicted to gain under 4 meV more in the first or 8 meV in the second, and that gain is counted. One that runs out of steps may have up to 50 meV left. The size correction (after Kumagai and Oba) uses a static permittivity of 5.0 to 7.4 by axis. Of two sites it is on the one that is lowest at a charge of +1, by 1.55 eV in PBEsol. Its other charges were started only there, and on another site its levels may differ.", "Only the nearest neighbours are listed, so longer bonds may be left out.", "The remaining notes are on the crystal's structure and ground state.", "r²SCAN puts Cu's and Ag's filled d levels too high, so such a compound's gap is typically 0.6 to 1.1 eV too narrow, and can close."], "caution": "Some of these results are doubtful; see the notes after them.", "structure": {"cell": {"a": 15.517, "c": 7.322}, "sites": [["Ag", "18b", 0.0131, 0.4686, 0], ["B", "18b", 0.021, 0.1208, 0.6265], ["S", "18b", 0.0429, 0.2461, 0.6417], ["S", "18b", 0.131, 0.0229, 0.1217]], "relaxed_in": "r²SCAN", "starting_structure": "a guess, made by putting other elements into another crystal's structure, and relaxing or resizing it with learned potentials"}, "values": {"stable_charges": null, "transition_levels": null, "formation_energy_with_fermi_level_at_valence_band_top_eV": null, "formation_energy_with_fermi_level_in_mid_gap_eV": null}, "ground_state": {"method": "r²SCAN", "program": "our DFT code", "energy_above_hull_meV_per_atom": 0, "magnetic_order": "none"}, "notes_on_the_results": {"notes": ["The band edges are HSE06's, by our DFT code, 3.0 eV apart. Aligned by the mean electrostatic potential, HSE06's valence-band top lies 0.47 eV below r²SCAN's, and its conduction-band bottom 0.24 eV above r²SCAN's, whose gap is 2.33 eV with the supercell's settings. Unless it is said below, a deep level stays put while those edges move, so its depth changes by that edge's shift.", "The defect's levels aren't settled, since at a charge of −1 the whole cell rearranged. Started from the same rearrangement, the perfect supercell gains nothing that matters in PBEsol, so the rearrangement is the defect's own, and reaches too far for this cell.", "The study goes on without counting those runs of the defect, so none of the numbers below is settled. That leaves no calculated state at a charge of −1, though one there may be stable. It may lie far lower, so any formation energy below may be far too high, and any charge beyond those that were calculated is a guess. As the Fermi level rises through the gap, the defect's charge goes from +1 to 0. (+1/0) lies 2.32 eV above the valence-band top and 0.72 eV below the conduction-band bottom. A missing state could only deepen the donor level.", "At a charge of +1, it has 1 B at 1.34 Å, where S had 1 B at 1.80 Å and 3 Ag at 2.51 to 2.55 Å (of which 3 Ag are now 3.22 to 4.26 Å away), and lies 0.5 Å off the site, and one Ag atom has moved 1.5 Å away from the defect's site. At a charge of 0, with one unpaired electron and 51% of the atoms' spin on two Ag, it has 1 B at 1.34 Å, where S had 1 B at 1.80 Å and 3 Ag at 2.51 to 2.55 Å (of which 3 Ag are now 3.17 to 3.25 Å away), and lies 0.5 Å off the site, and 2 Ag atoms have moved 1.4 to 1.5 Å off their sites.", "Formation energy, not settled: 1.55 eV with the Fermi level in mid-gap (0.03 eV at the valence-band top and 2.35 eV at the conduction-band bottom), under the conditions of growth that favour the defect most, with chemical potentials, counted from the elements at 0 K, of −3.82 eV for F and −0.47 eV for S, in equilibrium with elemental Ag, solid B₂S₃ from our own calculations and solid BF₃ from the Materials Project.", "At a charge of 0 the defect can capture a hole from the valence-band top, which frees 2.32 eV. Its luminescence isn't settled, since its levels aren't, so these numbers are only for information. The atoms then rearrange, by 28.2 amu^½ Å in mass-weighted distance, and give 0.93 eV to phonons, so the emission peaks at 1.38 eV. Of that relaxation, 0.07 eV is the correction for the cell's size, mostly for the ions' polarisation beyond it. The motion and its forces are only those within the cell. An atom moves by 1.5 Å or more, so that distance is too long if a like site lies nearer. By the forces that set off that motion, the phonons' mean energy is 18 meV, and so the Huang–Rhys factor is 53. That makes the band 0.30 eV wide at half its height in the cold, and 0.53 eV at 300 K. The two states' parabolas cross 0.51 eV up, which is the classical barrier to capture without light. Any error in HSE06's gap passes into these energies.", "At a charge of −1 at least one starting structure didn't settle, or rearranged the whole cell, and is left out.", "These further numbers aren't settled. A state at a charge of −1 isn't counted, since the whole cell rearranged. If it is counted, then by r²SCAN's own states, at +1, 0 and −1, (+1/−1) lies 0.80 eV below the conduction-band bottom. At a charge of 0 the search for a trapped electron found one that is bound by 0.75 eV, but only 16% of it lies on its leading atom. The distortion that traps the electron costs 1.79 eV, so that its light would peak at 0.50 eV.", "The remaining notes are on the crystal's structure and ground state.", "Only estimates put some other structures of this formula higher, so one may still be lower. They rest partly on stored DFT results in our DFT code's r²SCAN+rVV10, shifted by a fit to the scale of our DFT code's r²SCAN, and partly on a structure that a learned potential relaxed, and DFT didn't."], "on_the_method": {"known_error": "Twenty donors' levels were 0.15 eV from measured ones on average, but the seven deeper than 0.1 eV were 0.4 off and the worst 1.4; formation energies were 0.5 eV off for Schottky and Frenkel pairs, nearly all in halides, and a like calculation of neutral oxygen vacancies was 0.8 eV off."}}, "run_times": {"this_property": ["Our DFT code, r²SCAN single point (24 atoms, 28 k-points): 29 s on 4 vCPUs (Intel Xeon).", "Our DFT code, HSE06 single point with band energies (24 atoms, 28 k-points, bands at 2 k-points): 3.8 min on 16 vCPUs (AMD EPYC).", "Our DFT code, r²SCAN single point with band energies (24 atoms, 54 k-points, bands at 4 k-points): 52 s on 4 vCPUs (Intel Xeon).", "Our DFT code, r²SCAN DFPT Γ-point phonons, permittivity and Born charges with their ground state (24 atoms, 32 k-points, further k-points of its own for the field's response): 95 s on 16 vCPUs (AMD EPYC).", "pydefect, finite-size charge corrections, 16 runs: 2 to 3 s each on 4 vCPUs (Intel Xeon), summing to 35 s.", "Its runs, timed or not, include those on the perfect crystal, and any on an element, but not those behind its hull of competing phases."]}}